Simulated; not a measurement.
{"formula": "MgZnSeS", "space_group": "P3m1", "property": "refractive index and optical absorption", "method": {"name": "r²SCAN by independent particles, moved to HSE06's gap, without excitons, local fields, phonons or spin–orbit coupling", "program": "dft", "known_error": "In our tests on 54 crystals with direct gaps over 1.2 eV, it missed the refractive index measured below the gap by 3% on average, while Abbe numbers were about a quarter too high, and absorption near the edge was often only half the measured."}, "notes": ["The onsets share the error of HSE06's gap. In our tests on 150 semiconductors to which it gave 1 to 4 eV, HSE06 missed the measured gap by 0.3 eV on average, and was up to about 1 eV too narrow in ionic ones.", "The remaining notes are on the crystal's structure and ground state.", "The gap in r²SCAN is typically 20 to 30% too narrow, by our tests."], "caution": "Some of these results are doubtful; see the notes after them.", "values": {"refractive_index_at_long_wavelengths": 2.2, "electronic_permittivity": 4.86, "refractive_index_at_589_nm": 2.3, "refractive_index_at_589_nm_by_polarisation": {"across c": 2.32, "along c": 2.27}, "birefringence_at_long_wavelengths": 0.027, "birefringence_at_589_nm": 0.045, "abbe_number": 16, "onset_of_direct_absorption_at_1_per_μm_eV": 3.12, "onset_above_band_gap_eV": 0.03, "onset_of_direct_absorption_at_10_per_μm_eV": 4.09, "direct_absorption_at_589_nm_per_μm": 0, "efficiency_of_an_ideal_solar_cell_0.5_μm_thick_by_direct_absorption_percent": 3.3}, "structure": {"cell": {"a": 4.017, "c": 6.525}, "sites": [["Mg", "1a", 0, 0, 0], ["Zn", "1b", "1/3", "2/3", 0.4746], ["Se", "1a", 0, 0, 0.6025], ["S", "1b", "1/3", "2/3", 0.116]], "relaxed_in": "r²SCAN", "starting_structure": "a calculated one, made by putting other elements into a structure from the Materials Project or the Crystallography Open Database and relaxing it with the learned potential PET-OMat"}, "ground_state": {"method": "r²SCAN", "program": "dft", "energy_above_hull_meV_per_atom": 24, "magnetic_order": "none"}, "notes_on_the_results": {"notes": ["Every transition is moved up by 0.50 eV, which makes the least direct gap 3.09 eV, as in HSE06. That is also its band gap.", "The transition across r²SCAN's least direct gap, at Γ, is allowed: its Kane energy 2|p|²/m is 9.04 eV, as a mean over polarisations (14 across c and 0.00 along c). That is summed over the 2 transitions within about 0.03 eV of the lowest.", "Some polarisation reaches 1 per μm at 3.10 eV, and at 3.40 eV all of them do, a spread of 0.30 eV. By axis, it is first reached at 3.10 eV across c and 3.40 eV along c.", "Up to 10 eV, the mean ε₂, smoothed, has peaks of 6.7 at 5.5 eV, 9.2 at 7.2 eV and 7.9 at 8.2 eV.", "Sunlight (AM1.5G) offers 1.4 mA/cm² above the band gap of 3.09 eV, of which a film 500 nm thick on a mirror, with no reflection at its front, absorbs 1.3. With only the radiative loss of a perfect absorber with that gap, a film's efficiency would be 3.3%.", "Spin–orbit coupling, which is left out, narrows the least direct gap by 0.13 eV, and may move the onsets by as much."]}, "run_times": {"this_property": ["HSE06 single point (4 atoms, 144 k-points): 7 s on 16 vCPUs (AMD EPYC).", "r²SCAN single point with independent-particle optics, 2 runs (4 atoms, 240 k-points): 9 s (1 k-point for the optics, 9 empty bands) and 39 s (18 empty bands) on 4 vCPUs.", "Together these used 5.1 vCPU-minutes."]}}